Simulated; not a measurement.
{"formula": "WMoSeS3", "space_group": "P3m1", "property": "band gap", "method": {"name": "HSE06, without phonons or spin–orbit coupling, but for the values that name the coupling", "program": "dft", "known_error": "In our tests on 150 semiconductors to which it gave 1 to 4 eV, HSE06 missed the measured gap by 0.3 eV on average, and was up to about 1 eV too narrow in ionic ones."}, "notes": ["The change that spin–orbit coupling makes to the gap is from HSE06 made self-consistent with it."], "structure": {"cell": {"a": 3.201, "c": 25.276}, "sites": [["W", "1a", 0, 0, 0], ["W", "1b", "1/3", "2/3", 0.2461], ["Mo", "1a", 0, 0, 0.4917], ["Mo", "1b", "1/3", "2/3", 0.7455], ["Se", "1a", 0, 0, 0.6784], ["Se", "1a", 0, 0, 0.8125], ["S", "1a", 0, 0, 0.1847], ["S", "1a", 0, 0, 0.3075], ["S", "1b", "1/3", "2/3", 0.0614], ["S", "1b", "1/3", "2/3", 0.4305], ["S", "1b", "1/3", "2/3", 0.5529], ["S", "1b", "1/3", "2/3", 0.9386]], "relaxed_in": "r²SCAN+rVV10", "starting_structure": "a calculated one from the Alexandria database"}, "values": {"band_gap_eV": 1.12, "gap_type": "indirect", "valence_top_at": "Γ", "conduction_bottom_at": "K", "least_direct_gap_eV": 1.27, "least_direct_gap_at": "K", "band_gap_with_spin_orbit_eV": 1.08, "least_direct_gap_with_spin_orbit_eV": 1.13}, "ground_state": {"method": "r²SCAN+rVV10", "program": "dft", "energy_above_hull_meV_per_atom": 10, "band_gap_eV": 0.78, "band_gap_with_spin_orbit_eV": 0.76, "magnetic_order": "none"}, "run_times": {"this_property": ["HSE06 single point with band energies, 2 runs (12 atoms): 17 s (25 k-points, bands at 1 k-point) and 79 s (144 k-points, bands at 4 k-points) on 16 vCPUs (AMD EPYC).", "HSE06 single point (12 atoms, 144 k-points): 60 min on 16 vCPUs (AMD EPYC).", "HSE06+SOC single point with band energies (12 atoms, 25 k-points, bands at 1 k-point): 2.5 min on 16 vCPUs (AMD EPYC).", "Together these used 17 vCPU-hours."]}}